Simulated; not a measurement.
{"formula": "ScFe2P2", "space_group": "I4/mmm", "property": "optical response and colour of a metal", "method": {"name": "r²SCAN", "program": "dft", "known_error": "In our tests on 21 metals, its reflectance near 633 nm missed the measured one by 4 percentage points in the median, but by 19 to 28 in copper, TiN and AuAl₂, and in an earlier test by 38 in VN."}, "notes": ["The spectrum is that of independent particles, without local fields or spin–orbit coupling. The free electrons' damping isn't calculated, but taken as 0.1 eV. The transitions between bands are smeared by 0.1 eV, and their lifetimes, which would smooth peaks and dips, are left out.", "A reflectance is a flat surface's at normal incidence, and the colour is that of its mirror reflection in daylight. They and ε are means over polarisations. The film is free-standing and has that mean ε, and the sunlight is AM1.5G. The sphere is far smaller than the wavelength, and a value for a range is a mean over photon energy. The dip is the lowest clear local minimum from 390 to 750 nm, and its place is only rough.", "The lowest plasmon is taken as the first energy at which ε₁ rises through zero with an ε₂ under 2, or under 5 if that zero is sharp. The strongest peak of energy loss can lie far higher. Over 8 eV ε₁ often grazes zero, so the plasmon can be many eV wide, and another zero could have counted. Its energy hasn't been tested against measurement.", "The remaining notes are on the crystal's structure and ground state.", "r²SCAN puts the magnetic metals Cr, Fe and Co too low in energy beside many of their compounds, so one that has been made can seem unstable, most of all where that element is among its competing phases."], "values": {"unscreened_plasma_energy_of_free_electrons_eV": 3.88, "least_unscreened_plasma_energy_over_polarisations_eV": 3.34, "polarisation_of_plasmon_and_onset": "along c", "lowest_plasmon_eV": 20.59, "interband_onset_eV": null, "reflectance_percent": {"450 nm": 41, "550 nm": 44, "633 nm": 42, "650 nm": 42}, "permittivity_at_633_nm": {"ε1": 4.9, "ε2": 15}, "dip_in_reflectance": {"wavelength_nm": 390, "reflectance_percent": 37}, "interband_ε2": {"0.5 eV": 33, "0.75 eV": 38, "1 eV": 25, "1.25 eV": 19, "1.5 eV": 19, "2 eV": 15, "3 eV": 10, "5 eV": 9.3}, "colour_CIELAB": {"L*": 72, "a*": 1, "b*": 3, "C*": 3}, "sunlight_absorbed_by_an_opaque_piece_percent": 49, "daylight_through_a_10_nm_film_percent": 31, "width_of_hyperbolic_range_eV": 0.0, "absorption_of_a_small_sphere_in_water_um2_per_um3": {"400 to 700 nm": 15, "700 to 1350 nm": 7.4}, "mean_interband_ε2_from_800_to_2500_nm": 27}, "structure": {"cell": {"a": 3.73, "c": 9.069}, "sites": [["Sc", "2a", 0, 0, 0], ["Fe", "4d", 0, 0.5, 0.25], ["P", "4e", 0, 0, 0.3723]], "relaxed_in": "r²SCAN", "starting_structure": "a calculated one from the Open Quantum Materials Database"}, "ground_state": {"method": "r²SCAN", "program": "dft", "energy_above_hull_meV_per_atom": 25, "magnetic_order": "none"}, "notes_on_the_results": {"notes": ["The free electrons' plasma energy is 3.88 eV (3.3 across c and 4.8 along c). The plasmon is given for light polarised along c, where the crystal conducts best. That polarisation's ε₁ first rises through zero at 1.77 eV, but with an ε₂ of 5.6 that is too damped to count as a plasmon. The lowest zero that is sharp, or has little loss, is the plasmon at 20.59 eV.", "Up to 8 eV, the mean ε₂ of the transitions between bands has local peaks of 37 at 0.7 eV, 13 at 4.2 eV and 11 at 6.8 eV. For light polarised along c, the ε₂ of the transitions between bands is already over 1 at 0.3 eV, the lowest energy that is looked at, so no onset is given. A clear window, in which it stays under 1 just above the plasmon, is looked for only where the plasmon lies under 5 eV.", "At 633 nm, by axis, ε is 5.1 + 19i across c and 4.5 + 6.4i along c. Depending on the polarisation, it reflects 50% across c and 28% along c, a contrast of 22 points.", "Between 0.5 and 5 eV, a small sphere of it in water absorbs with its most prominent peak at 1.72 eV, where its cross-section for each volume is 14 μm² per μm³ and ε is −1.4 + 6.1i for the polarisation that absorbs most. By 5 eV that cross-section has risen further, to 47. The sphere's plasmon needs ε₁ near −3.5 and a small ε₂.", "From 0.58 eV to 1.77 eV, ε₁ is negative for one polarisation and positive for another, and that is the widest of several such stretches. But to count as hyperbolic it has to be larger in size than ε₂ in both, and no such range is 0.05 eV wide. Within that stretch it comes nearest at 1.24 eV, where ε is 9.8 + 24i across c and −17 + 12i along c."]}, "run_times": {"this_property": ["r²SCAN single point with independent-particle optics (5 atoms, 972 k-points, 486-point k-mesh for the optics, 63 bands, k·p interpolation between the k-points): 32 s on 4 vCPUs (AMD EPYC)."]}}